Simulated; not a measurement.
{"formula": "HfVCo", "space_group": "Amm2", "property": "orbital make-up of the electronic states", "method": {"name": "r²SCAN, with Löwdin's projections of the states", "program": "our DFT code", "known_error": "In our tests on 61 crystals, our DFT code and VASP agreed within 0.05 eV on a centre and 1 point on a share nine times in ten, but another choice of orbitals often changes a share by 10 to 60% of itself, and typically moves a centre by 0.1 eV, or by 0.3 for an early metal's d and 0.7 for a metal's p."}, "notes": ["Our DFT code projects the states on free atoms' orbitals, made orthogonal by Löwdin's method, and our own script averages over energy, so counts and shares are approximate.", "A shell's centre is the mean energy of the middle 80% of its filled states, over all its element's atoms, and its marks are the means around their 10% and 90% points. Its count includes its share of the bonds, so a formally empty shell has one too.", "Energies are from the Fermi level, and states are counted down to −12 eV, or −17 for Hf 5d and V 3d. A shell may have gaps between its marks, so its centre is a mean and needn't be a level. Weight in a distant band can pull a mark far out, and the centre too.", "Densities of states are of both spins, and are converged to about 5%, except beside narrow peaks and in dips. Those at the Fermi level are averaged over about 0.1 eV, so beside a steep edge they take in its tail.", "The rest of the states lies in shells that aren't named, such as most elements' outer s, or in no orbital, as between the atoms. Most metals' empty p shells aren't projected on, so their neighbours' counts and shares take in part of that weight.", "These states are calculated without spin–orbit coupling, which would split Hf 5d.", "The remaining notes are on the crystal's structure and ground state.", "r²SCAN puts the magnetic metals Cr, Fe and Co too low in energy beside many of their compounds, so one that has been made can seem unstable, most of all where that element is among its competing phases.", "r²SCAN can give a metal moments that are too large, or that the real one lacks, and can choose the wrong order."], "structure": {"cell": {"a": 8.276, "b": 5.067, "c": 8.446}, "sites": [["Hf", "4c", 0.1963, 0, 0], ["Hf", "4c", 0.3178, 0, 0.3372], ["V", "2a", 0, 0, 0.4953], ["V", "2b", 0.5, 0, 0.8168], ["V", "4d", 0, 0.246, 0.2518], ["Co", "4c", 0.2528, 0, 0.6688], ["Co", "4e", 0.5, 0.2433, 0.0723]], "relaxed_in": "r²SCAN", "starting_structure": "a calculated one, made by putting other elements into a structure from the Materials Project or the Crystallography Open Database and relaxing it with the learned potential PET-OMat"}, "values": {"filled_shells": {"Hf 5d": {"electrons_per_atom": 3.2, "centre_eV": -2.04, "lower_mark_eV": -4.2, "upper_mark_eV": -0.4}, "V 3d": {"electrons_per_atom": 4.0, "centre_eV": -1.56, "lower_mark_eV": -3.5, "upper_mark_eV": -0.4}, "Co 3d": {"electrons_per_atom": 7.8, "centre_eV": -2.28, "lower_mark_eV": -3.7, "upper_mark_eV": -0.9}}, "states_at_the_fermi_level_per_eV_per_atom": 0.82, "mean_states_per_eV_per_atom_in_ranges_from_the_fermi_level": {"−1.5 to 0 eV": 1.29, "−0.3 to 0 eV": 0.84, "0 to 0.3 eV": 0.87, "0 to 1.5 eV": 1.02}, "shares_at_the_fermi_level_percent": {"V 3d": 34, "Co 3d": 31, "Hf 5d": 25, "the rest": 10}, "states_at_the_fermi_level_per_eV_per_atom_of_its_element": {"Hf 5d": 0.62, "V 3d": 0.83, "Co 3d": 0.77}}, "ground_state": {"method": "r²SCAN", "program": "our DFT code", "energy_above_hull_meV_per_atom": 84, "magnetic_order": "antiferromagnetic"}, "notes_on_the_results": {"notes": ["Within 1.5 eV of the Fermi level the density of states, per eV and atom and averaged over about 0.1 eV, is highest (1.70) at −1.20 eV. Within 1.5 eV of the Fermi level it is lowest (0.79) at −0.05 eV.", "The remaining notes are on the crystal's structure and ground state.", "Another structure of this formula, one from Alexandria in space group Imma, lies 24 meV per atom below the crystal."]}, "run_times": {"this_property": ["Our DFT code, r²SCAN single point with density of states (24 atoms, 8×8×8 k-mesh, 14×14×14 k-mesh for the density of states, spin-polarised): 19 min on 16 vCPUs (AMD EPYC)."]}}